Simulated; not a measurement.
{"formula": "Ba2Au6InGe", "space_group": "C2/m", "property": "electric field gradients and quadrupole couplings", "method": {"name": "r²SCAN", "program": "dft", "known_error": "These runs use's own PAW data, which differ from the ground state's."}, "notes": ["The gradients are for atoms at rest. Vzz is the tensor's principal value of largest size. A coupling is the size of eQVzz/h, for the isotope's tabulated quadrupole moment Q (Stone, IAEA, INDC(NDS)-0833, 2021). A site's number counts its element's sites in the structure's order.", "Spin–orbit coupling is left out, which can move the gradients at and beside Au and In. In our tests it moved some heavy elements' by next to nothing, and Bi's in Bi₂Se₃ by over half."], "caution": "Some of these results are doubtful; see the notes after them.", "values": {"sites": {"Ba": {"Vzz_1e21_V_per_m2": 2.45, "asymmetry": 0.27, "isotope": "137Ba", "quadrupole_coupling_size_MHz": 14.0, "highest_NQR_line_MHz": 7.08}, "Au1": {"Vzz_1e21_V_per_m2": -18.6, "asymmetry": 0.06, "Vzz_axis": "at 22° to its shortest bond (to Ge)", "isotope": "197Au", "quadrupole_coupling_size_MHz": 246, "highest_NQR_line_MHz": 123}, "Au2": {"Vzz_1e21_V_per_m2": -17.0, "asymmetry": 0.41, "Vzz_axis": "towards a neighbouring Ge", "isotope": "197Au", "quadrupole_coupling_size_MHz": 224, "highest_NQR_line_MHz": 115}, "In": {"Vzz_1e21_V_per_m2": 9.44, "asymmetry": 0.49, "isotope": "115In", "quadrupole_coupling_size_MHz": 176, "highest_NQR_line_MHz": 28.8}, "Ge": {"Vzz_1e21_V_per_m2": -5.23, "asymmetry": 0.46, "isotope": "73Ge", "quadrupole_coupling_size_MHz": 24.8, "highest_NQR_line_MHz": 4.06}}}, "structure": {"cell": {"a": 12.708, "b": 6.111, "c": 8.68, "beta": 129.83}, "sites": [["Ba", "4i", 0.2501, 0, 0.7986], ["Au", "4i", 0.2509, 0, 0.38], ["Au", "8j", 0.0215, 0.2549, 0.278], ["In", "2a", 0, 0, 0], ["Ge", "2d", 0, 0.5, 0.5]], "relaxed_in": "r²SCAN", "starting_structure": "a calculated one from the Alexandria database"}, "ground_state": {"method": "r²SCAN", "program": "dft", "energy_above_hull_meV_per_atom": 87, "magnetic_order": "none"}, "notes_on_the_results": {"notes": ["By Löwdin's projections in the DFT code, Au1's d orbitals hold 9.71 electrons, and dxy + dx²−y² − (dxz + dyz)/2 − dz² is +0.07, with z along the axis of Vzz; Au2's d orbitals hold 9.70 electrons, and dxy + dx²−y² − (dxz + dyz)/2 − dz² is +0.08, with z along the axis of Vzz. These counts move charge from anions to cations, so they compare only between sites with like neighbours, and to about 0.03 electron. A positive imbalance makes Vzz more positive, but uneven p orbitals, which aren't counted, often outweigh it.", "The gradient at Au1 and Au2 is less sure than the known error says. Those of linear gold(I) were 11 to 38% too small, and those of square-planar gold(III) up to 1.9 mm/s off, most of all where the measured one is near zero.", "At Ba, In and Ge, a coarser mesh of k-points may change the gradient by up to a quarter, or by 0.04 × 10²¹ V/m² where it is small."]}, "run_times": {"this_property": ["r²SCAN single point with electric field gradients (10 atoms, 1,512 k-points): 84 s on 16 vCPUs (Intel Xeon).", "r²SCAN single point with electric field gradients on a coarser k-mesh as a check (10 atoms, 768 k-points): 82 s on 4 vCPUs (Intel Xeon).", "r²SCAN single point (10 atoms, 360 k-points): 20 s on 16 vCPUs (Intel Xeon).", "Together these used 33 vCPU-minutes."]}}